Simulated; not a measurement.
{"formula": "CaTiO3", "space_group": "Cmcm", "property": "surface energy and band edges", "of": {"face": "(1 1 0)", "terminations": ["2 O, with O at 0.84 Å beneath it as cut", "2 O, with O at 0.91 Å and Ca at 1.04 Å beneath it as cut"]}, "method": {"name": "r²SCAN on a slab, with HSE06 for the band edges that are marked so", "program": "dft", "known_error": "In our tests on ten faces, ionisation energies were on average 0.4 eV off in HSE06 and 0.8 in r²SCAN, and up to 1.1 and 1.7 too low (MgO), and seven faces' affinities 0.3 and 0.4 eV off on average, and up to 0.9 and 1.2; the surface energy is untested."}, "notes": ["The slab's two sides differ, so its energy and stress are their means, and any pair of numbers is in the order of the terminations.", "The slab is bare and stoichiometric. A learned potential (PET-OMat) chose its cut and starting positions, from which r²SCAN relaxed it, with its middle held. A reconstruction may have been missed.", "The remaining notes are on the crystal's structure and ground state.", "A real form can lie above another if it is made at high pressure or temperature. DFT can also misrank two forms, as r²SCAN puts rutile above anatase, and hcp Co above bcc.", "The gap in r²SCAN is typically 20 to 30% too narrow, by our tests."], "caution": "Some of these results are doubtful; see the notes after them.", "structure": {"cell": {"a": 7.599, "b": 7.675, "c": 7.668}, "sites": [["Ca", "4c", 0, 0.0097, 0.25], ["Ca", "4c", 0, 0.5148, 0.25], ["Ti", "8d", 0.25, 0.25, 0], ["O", "8e", 0.2052, 0, 0], ["O", "8f", 0, 0.2919, 0.0438], ["O", "8g", 0.2048, 0.745, 0.25]], "relaxed_in": "r²SCAN", "starting_structure": "a calculated one from the Materials Project", "slab": {"atoms": 60, "thickness_A": 16.2, "surface_cell": {"a": 5.4, "b": 7.67, "gamma": 90.0}}}, "values": {"mean_surface_energy_J_per_m2": 1.12, "ionisation_energy_eV": [6.58, 6.46], "electron_affinity_eV": [4.02, 3.9], "ionisation_energy_hse06_eV": [7.28, 7.15], "electron_affinity_hse06_eV": [3.62, 3.49], "mean_tensile_surface_stress_averaged_over_directions_N_per_m": 1.3, "outer_atoms_move_out_from_slab_middle_A": [{"O": -0.19}, {"O": -0.2}]}, "ground_state": {"method": "r²SCAN", "program": "dft", "energy_above_hull_meV_per_atom": 12, "magnetic_order": "none"}, "notes_on_the_results": {"notes": ["Relaxed in a learned potential, the crystal itself gains a little by distorting, which may have lowered this surface energy by up to 0.08 J/m².", "The cut breaks 21.7 Ca–O (2.35 to 2.95 Å) and 9.7 Ti–O (1.95 to 1.96 Å) bonds per nm², besides 2.4 Ca–O (3.05 Å) contacts, for the two new faces together.", "The remaining notes are on the crystal's structure and ground state.", "The crystal lies 12 meV per atom above another structure of this formula, a measured one (COD 1567488) in space group Pnma."]}, "run_times": {"this_property": ["The learned potential PET-OMat, first guess at the structure, which DFT may not use (20 atoms): 7 s on 4 vCPUs (AMD EPYC).", "The learned potential PET-OMat, screening and relaxations of candidate slabs, 3 runs (at most 128 atoms): from 2.3 min (1 face) to 9.1 min (12 faces) on 16 vCPUs (AMD EPYC), summing to 14 min.", "r²SCAN single point, 9 runs (cell with vacuum): from 17 s (60 atoms, 9 k-points) to 32 s (100 atoms, 9 k-points) on 16 vCPUs (AMD EPYC), summing to 3.6 min.", "r²SCAN single point, 6 runs: from 10 s (20 atoms, 4×4×4 k-mesh) to 41 s (60 atoms, 4 k-points, cell with vacuum) on 4 vCPUs (AMD EPYC), summing to 2.3 min.", "r²SCAN relaxation in a fixed cell, 6 runs (9 k-points, cell with vacuum): from 14 s (40 atoms, 6 steps) to 44 s (100 atoms, 5 steps) on 16 vCPUs (AMD EPYC), summing to 2.8 min.", "r²SCAN single point with band energies, 3 runs (cell with vacuum): from 45 s (60 atoms, 12 k-points, bands at 22 k-points) to 75 s (100 atoms, 9 k-points, bands at 16 k-points) on 16 vCPUs (AMD EPYC), summing to 3.0 min.", "r²SCAN single point with band energies, 2 runs (20 atoms, bands at 1 k-point): 9 s (45 k-points) and 9 s (32 k-points) on 4 vCPUs (AMD EPYC).", "HSE06 single point with band energies (20 atoms, 45 k-points, bands at 2 k-points): 20 s on 16 vCPUs (AMD EPYC).", "HSE06 single point, 3 runs (cell with vacuum): from 4.5 min (40 atoms, 6 k-points) to 9.9 min (60 atoms, 4 k-points) on 16 vCPUs (AMD EPYC), summing to 22 min.", "Together these used 12 vCPU-hours.", "These runs were for 3 cuts of its faces together."]}}